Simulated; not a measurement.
{"formula": "Sc6FeGa2", "space_group": "P-62m", "property": "surface energy and work function", "of": {"face": "(0 0 0 1)", "terminations": ["Sc3Ga2, with Sc3Fe at 1.80 Å beneath it as cut", "Sc3Fe, with Sc3Ga2 at 1.80 Å beneath it as cut"]}, "method": {"name": "r²SCAN on a slab", "program": "dft", "known_error": "In our r²SCAN tests on four faces of Fe and Ni, work functions were 0.25 to 1.0 eV too low, and Fe's mean surface energy matched measurement; other magnets' are untested."}, "notes": ["The slab was started in the crystal's magnetic order, and no other was tried at the face.", "The surface stress is rough: in our test on one face of a metal, it went from 0.8 to 1.9 N/m with the mesh and the thickness.", "The moments are sizes, for each element's outermost atoms, however deep those lie. Each is within a sphere whose radius is about 0.4 of its atom's shortest bond, so a change in that bond at the face changes the value by that alone.", "The cut breaks 29.2 Sc–Sc (3.25 to 3.61 Å), 11.7 Sc–Ga (2.96 Å) and 5.8 Sc–Fe (2.62 Å) bonds per nm², for the two new faces together.", "The slab's two sides differ, so its energy and stress are their means, and any pair of numbers is in the order of the terminations.", "The slab is bare and stoichiometric. A learned potential (PET-OMat) chose its cut and starting positions, from which r²SCAN relaxed it, with its middle held. A reconstruction may have been missed, and no other thickness was tried.", "The remaining notes are on the crystal's structure and ground state.", "r²SCAN puts the magnetic metals Cr, Fe and Co too low in energy beside many of their compounds, so one that has been made can seem unstable, most of all where that element is among its competing phases.", "r²SCAN can give a metal moments that are too large, or that the real one lacks, and can choose the wrong order."], "values": {"mean_surface_energy_J_per_m2": 1.3, "work_function_eV": [3.09, 2.93], "mean_tensile_surface_stress_averaged_over_directions_N_per_m": 1.0, "outer_atoms_move_out_from_slab_middle_A": [{"Sc": -0.08, "Ga": -0.51}, {"Sc": -0.07, "Fe": 0.02}], "moment_within_spheres_of_topmost_atoms_μB": [{"Fe": 1.93}, {"Fe": 2.48}], "their_moment_within_spheres_in_the_crystal_μB": [{"Fe": 2.18}, {"Fe": 2.18}]}, "structure": {"cell": {"a": 7.707, "c": 3.607}, "sites": [["Sc", "3f", 0.4027, 0, 0], ["Sc", "3g", 0.7542, 0, 0.5], ["Fe", "1a", 0, 0, 0], ["Ga", "2d", "1/3", "2/3", 0.5]], "relaxed_in": "r²SCAN", "starting_structure": "a calculated one from the Alexandria database", "slab": {"atoms": 27, "thickness_A": 10.8, "surface_cell": {"a": 7.71, "b": 7.71, "gamma": 120.0}}}, "ground_state": {"method": "r²SCAN", "program": "dft", "energy_above_hull_meV_per_atom": 40, "magnetic_order": "ferrimagnetic"}, "run_times": {"this_property": ["The learned potential PET-OMat, first guess at the structure, which DFT may not use (9 atoms): 12 s on 4 vCPUs (Intel Xeon).", "The learned potential PET-OMat, screening and relaxations of candidate slabs, 3 runs (at most 96 atoms): from 31 s (1 face) to 4.4 min (9 faces) on 16 vCPUs, summing to 6.0 min.", "r²SCAN relaxation in a fixed cell, 3 runs (spin-polarised, cell with vacuum): from 37 s (18 atoms, 50 k-points, 4 steps) to 70 s (27 atoms, 30 k-points, 5 steps) on 16 vCPUs (AMD EPYC), summing to 2.6 min.", "r²SCAN single point, 6 runs (spin-polarised): from 19 s (9 atoms, 1,152 k-points) to 2.8 min (18 atoms, 120 k-points, cell with vacuum) on 16 vCPUs, summing to 11 min.", "Together these used 5.2 vCPU-hours.", "These runs were for 3 cuts of its faces together."]}}